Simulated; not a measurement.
{"formula": "Rb2GaWF6", "space_group": "Fm-3m", "property": "altermagnetism and spin splitting", "method": {"name": "r²SCAN+U (U = 3 eV on W)", "program": "dft", "known_error": "Its classing of a given order agreed with a second analysis for all 137 antiferromagnets in our tests, so it is as sure as the calculated order and structure."}, "notes": ["These values belong to the calculated collinear order, which may well not be the real one, and another order would have others.", "In the calculated order, spins are opposed in half of the W–W pairs at 6.39 Å and in all at 9.03 Å. The real crystal's pattern can be another.", "The values leave out spin–orbit coupling.", "The remaining notes are on the crystal's structure and ground state.", "The gap in r²SCAN+U may be too narrow, but a U on Mo or W can also open a gap in a crystal that is really a metal.", "The magnetic orders were compared without spin–orbit coupling, which is strong on W, and can change which is lowest.", "r²SCAN+U can choose the wrong magnetic order, or give one to a crystal that really has none."], "caution": "The crystal's structure or ground state is in some doubt; see the notes after the results.", "structure": {"cell": {"a": 9.032}, "sites": [["Rb", "8c", 0.25, 0.25, 0.25], ["Ga", "4a", 0, 0, 0], ["W", "4b", 0.5, 0.5, 0.5], ["F", "24e", 0.2705, 0, 0]], "relaxed_in": "r²SCAN+U (U = 3 eV on W)", "starting_structure": "a calculated one from the Alexandria database"}, "values": {"is_altermagnet": false, "largest_spin_moment_within_a_sphere_μB": 1.5}, "ground_state": {"method": "r²SCAN+U", "program": "dft", "energy_above_hull_meV_per_atom": 260, "magnetic_order": "antiferromagnetic", "kind_of_order_is_decided_in_this_method": false}, "notes_on_the_results": {"notes": ["It isn't an altermagnet, since a translation takes one spin's atoms to the other's, which makes the two spins' bands the same at every k-point. None of the orders that were searched is one.", "The remaining notes are on the crystal's structure and ground state.", "The lowest calculated mixture of competing phases rests on the fitted energy of W, with which that metal's compounds are usually off by 0.1 eV for each of its atoms, and seldom by over 0.3. Alloys and other metal-rich compounds of W are left out in r²SCAN+U, and one of them might lower the mixture.", "The magnetic order is undecided, since the lowest states are too close to rank with confidence.", "The gap depends on the order: in r²SCAN+U and on the same k-points, another state, with a net moment of 3.0 μB per formula unit, has a gap that is 0.10 eV narrower."]}}